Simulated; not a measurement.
{"formula": "GaMo4S8", "space_group": "R3m", "property": "electric field gradients and quadrupole couplings", "method": {"name": "r²SCAN", "program": "dft", "known_error": "In our tests on 74 crystals, none a known magnet or with a U, 83 quadrupole couplings lay typically 10% from the measured ones, but small ones can be far off, and in four salts with nearly degenerate d orbitals Fe's Mössbauer splittings were mostly 1.6 to 3 times too large."}, "notes": ["The gradients are for atoms at rest. Vzz is the tensor's principal value of largest size. A coupling is the size of eQVzz/h, for the isotope's tabulated quadrupole moment Q (Stone, IAEA, INDC(NDS)-0833, 2021). A site's number counts its element's sites in the structure's order.", "The gradients are those of the magnetic state, whose order, uneven filling of the orbitals or slight distortion can give a site a gradient or an asymmetry that the structure's symmetry forbids. Where it makes a site's atoms differ, the largest is given. An NQR line leaves out the hyperfine field of that order, which would split it.", "The remaining notes are on the crystal's structure and ground state.", "r²SCAN can choose the wrong magnetic order, or give one to a crystal that really has none."], "caution": "The crystal's structure or ground state is in some doubt; see the notes after the results.", "structure": {"cell": {"a": 6.962, "c": 16.763}, "sites": [["Ga", "3a", 0, 0, 0], ["Mo", "3a", 0, 0, 0.4031], ["Mo", "9b", 0.1959, 0.8041, 0.2012], ["S", "3a", 0, 0, 0.1365], ["S", "3a", 0, 0, 0.6323], ["S", "9b", 0.1793, 0.8207, 0.4583], ["S", "9b", 0.1803, 0.8197, 0.9572]], "relaxed_in": "r²SCAN", "starting_structure": "a calculated one from the Materials Project"}, "values": {"sites": {"Ga": {"Vzz_1e21_V_per_m2": 0.63, "asymmetry": 0.0, "Vzz_axis": "along c (towards a neighbouring S)", "isotope": "69Ga", "quadrupole_coupling_size_MHz": 2.59, "highest_NQR_line_MHz": 1.3}, "Mo1": {"Vzz_1e21_V_per_m2": 3.2, "asymmetry": 0.0, "isotope": "95Mo", "quadrupole_coupling_size_MHz": 1.7, "highest_NQR_line_MHz": 0.51}, "Mo2": {"Vzz_1e21_V_per_m2": 1.84, "asymmetry": 0.42, "isotope": "95Mo", "quadrupole_coupling_size_MHz": 0.98, "highest_NQR_line_MHz": 0.285}, "S1": {"Vzz_1e21_V_per_m2": 5.72, "asymmetry": 0.0, "isotope": "33S", "quadrupole_coupling_size_MHz": 9.6, "highest_NQR_line_MHz": 4.8}, "S2": {"Vzz_1e21_V_per_m2": -3.8, "asymmetry": 0.0, "isotope": "33S", "quadrupole_coupling_size_MHz": 6.37, "highest_NQR_line_MHz": 3.18}, "S3": {"Vzz_1e21_V_per_m2": -5.03, "asymmetry": 0.04, "isotope": "33S", "quadrupole_coupling_size_MHz": 8.43, "highest_NQR_line_MHz": 4.22}, "S4": {"Vzz_1e21_V_per_m2": 5.82, "asymmetry": 0.04, "isotope": "33S", "quadrupole_coupling_size_MHz": 9.77, "highest_NQR_line_MHz": 4.89}}}, "ground_state": {"method": "r²SCAN", "program": "dft", "energy_above_hull_meV_per_atom": 0, "magnetic_order": "ferromagnetic", "kind_of_order_is_decided_in_this_method": false}, "notes_on_the_results": {"notes": ["By Löwdin's projections, Ga's p orbital along the axis of Vzz holds 0.56 electrons, and the two across it 0.56 each on average. These counts move charge from anions to cations, so they compare only between sites with like neighbours, and to about 0.03 electron. In our tests an imbalance of under 0.2 electron followed the gradient poorly.", "The remaining notes are on the crystal's structure and ground state.", "The magnetic order is undecided, since the lowest states are too close to rank with confidence.", "The gap depends on the order: in r²SCAN and on the same k-points, another state, with opposed spins and no net moment, has a gap that is 0.11 eV wider.", "In r²SCAN, a gap as narrow as this crystal's is often half the real one, or less."]}, "run_times": {"this_property": ["r²SCAN single point with electric field gradients (13 atoms, 6×6×6 k-mesh, spin-polarised): 56 s on 4 vCPUs (AMD EPYC).", "r²SCAN single point (13 atoms, 6×6×6 k-mesh, spin-polarised): 65 s on 4 vCPUs (AMD EPYC).", "Together these used 8.1 vCPU-minutes."]}}